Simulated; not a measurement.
{"formula": "TiSi2O6", "space_group": "C2/c", "property": "point defect", "of": {"defect": "Si vacancy"}, "method": {"name": "r²SCAN supercell at one k-point, searched from several starting structures in PBEsol, corrected for its size, and set against HSE06's band edges", "program": "VASP 6.6.1, with our DFT code for the band edges and the permittivity, and pydefect 0.10.1 for the correction"}, "notes": ["Charges from +4 to −4 were calculated, in a supercell of 72 atoms whose images lie 9.6 Å apart. There, at one mean-value k-point, away from Γ, VASP relaxed 78 defect structures with PBEsol, and then, with r²SCAN, the best at each charge that the defect held. A relaxation stops, often at its first step in the second functional, once it is predicted to gain under 4 meV more in the first or 8 meV in the second, and that gain is counted. One that runs out of steps may have up to 50 meV left. The size correction (after Kumagai and Oba) uses a static permittivity of 7.9 to 10.0 by axis.", "At a charge of −2 or above, the vacancy's holes can bond the anions around it in many ways. So further starting structures brought those anions together, or moved one towards the empty site. The most promising new structures, if any, were also relaxed in r²SCAN, and count where it finds them clearly lower. A still lower one isn't ruled out.", "O₂ is taken as no richer than at 1000 K and 1 bar, and all else is at 0 K.", "The remaining notes are on the crystal's structure and ground state.", "In a wide-gap oxide of Ti, V, Nb, Ta, Mo or W, the gap in r²SCAN is typically 0 to 15% below the measured edge of absorption, by our tests."], "values": {"host_band_gap_eV": 5.21, "stable_charges": null, "transition_levels": [{"charges": "+2/+1", "above_valence_band_eV": null, "below_conduction_band_eV": null}, {"charges": "+1/0", "above_valence_band_eV": null, "below_conduction_band_eV": null}, {"charges": "0/-1", "above_valence_band_eV": null, "below_conduction_band_eV": null}, {"charges": "-1/-2", "above_valence_band_eV": 3.45, "below_conduction_band_eV": 1.77}, {"charges": "-2/-3", "above_valence_band_eV": 4.23, "below_conduction_band_eV": 0.98}, {"charges": "-3/-4", "above_valence_band_eV": 4.48, "below_conduction_band_eV": 0.73}], "formation_energy_with_fermi_level_at_valence_band_top_eV": {"+2": null, "+1": 4.28, "0": null, "-1": 9.17, "-2": 12.62, "-3": 16.85, "-4": 21.33}, "formation_energy_with_fermi_level_in_mid_gap_eV": null, "growth_for_these_energies": {"favours_the_defect": "most", "chemical_potentials_from_elements_at_0_K_eV": {"Si": -6.86}, "in_equilibrium_with": ["the phases into which the crystal would decompose, in its place", "O₂ gas at 1000 K and 1 bar", "solid SiO₂ from the Materials Project"]}, "opposite_growth": {"chemical_potentials_from_elements_at_0_K_eV": {"Si": -1.06}, "in_equilibrium_with": ["the phases into which the crystal would decompose, in its place", "solid SiO₂ from the Materials Project", "solid TiO₂ from the Materials Project", "solid Ti₅O₉"], "adds_to_formation_energy_eV": 5.8}, "unpaired_electrons": {"+2": 0, "+1": 1, "0": 0, "-1": 1, "-2": 0, "-3": 1, "-4": 0}}, "structure": {"cell": {"a": 9.615, "b": 8.729, "c": 5.312, "beta": 109.93}, "sites": [["Ti", "4e", 0, 0.1083, 0.25], ["Si", "8f", 0.2017, 0.4164, 0.2499], ["O", "8f", 0.1166, 0.0697, 0.6332], ["O", "8f", 0.1397, 0.2422, 0.2226], ["O", "8f", 0.1419, 0.4931, 0.9574]], "relaxed_in": "r²SCAN", "starting_structure": "a calculated one from the Materials Project"}, "ground_state": {"method": "r²SCAN", "program": "our DFT code", "energy_above_hull_meV_per_atom": 24, "magnetic_order": "none"}, "notes_on_the_results": {"notes": ["Aligned by the mean electrostatic potential, HSE06's valence-band top lies 0.80 eV below r²SCAN's, and its conduction-band bottom 0.57 eV above r²SCAN's, whose gap is 3.85 eV with the supercell's settings. Unless it is said below, a deep level stays put while those edges move, so its depth changes by that edge's shift.", "At a charge of −4, its 4 nearest O (at first 1.61 to 1.65 Å away) move by 0.1 to 0.3 Å outwards. At a charge of −3, with one unpaired electron and 91% of the atoms' spin on two O, its 4 nearest O (at first 1.61 to 1.65 Å away) move by up to 0.3 Å outwards. At a charge of −2, one Si atom nearby moves 1.2 Å, to lie between two empty sites, and then has 4 O at 1.60 to 1.64 Å, and two O have formed a bond of 1.47 Å. At a charge of −1, with one unpaired electron and 69% of the atoms' spin on one O, one O atom nearby moves 1.4 Å, and then has 1 O at 1.34 Å. At a charge of +1, with one unpaired electron and 81% of the atoms' spin on two O, one O atom nearby moves 1.7 Å, into the empty site, and then has 2 O at 1.32 to 1.41 Å.", "At a charge of +2 it or the atoms near it can rearrange, but the best such structure that was found misses being stable by 0.66 eV where it comes nearest: one O atom nearby moves 1.5 Å, into the empty site, and then has 2 O at 1.43 Å, while one other O atom moves 1.0 Å towards the site, and 4 atoms have between them formed 3 O–O bonds of 1.42 to 1.46 Å.", "These energies put the crystal 24 meV per atom above its competing phases of other formulas, which is within the functional's error, so it is taken as level with them, which narrows the chemical potentials' range or fixes them.", "The following capture's numbers are only for information, and aren't settled, since the energy of one of its two charges isn't. At a charge of 0 the defect can capture a hole from the valence-band top, which frees 2.63 eV. The atoms then move, by 2.7 amu^½ Å in mass-weighted distance, and give 1.28 eV to phonons, so the emission peaks at 1.35 eV. Of that relaxation, 0.40 eV is the correction for the cell's size, mostly for the ions' polarisation beyond it. The motion and its forces are only those within the cell. By the forces that set off that motion, the phonons' mean energy is 75 meV, and so the Huang–Rhys factor is 17. That makes the band 0.73 eV wide at half its height in the cold, and 0.77 eV at 300 K. The two states' parabolas cross 0.36 eV up, which is the classical barrier to capture without light. Any error in HSE06's gap passes into these energies. This capture is at the level (+1/0), 2.63 eV above the valence-band top and 2.59 eV below the conduction-band bottom. That isn't among the levels above, since the state at a charge of 0 misses being stable by 0.19 eV where it comes nearest. In that state, one O atom nearby moves 1.6 Å, into the empty site, and then has 2 O at 1.43 to 1.45 Å.", "At a charge of +3, but for the move of the valence-band top to HSE06's, holes are bound hardly more deeply than in the perfect crystal, if at all, and may lie on the host. So that charge isn't counted. The closed shell at a charge of +2 came out unstable beside a stable open one, from whose structure it wasn't started. So a lower form or spin of it may have been missed, and its energy and levels aren't settled. The closed shell at a charge of 0 came out unstable beside a stable open one, from whose structure it wasn't started. So a lower form or spin of it may have been missed, and its energy and levels aren't settled. That charge may be the lowest in mid-gap, so the energy there isn't settled. With the Fermi level at the conduction-band bottom, Ti on Si's site and a distant vacancy of Ti together cost 0.8 eV less, so there this vacancy may turn into such a pair. Whether a charge more positive than +2 is stable isn't known, since that turns on an energy that this method can't give.", "These numbers aren't settled, and are only for information. The charges that came out stable are +3, +1, −1, −2, −3 and −4. With the Fermi level at the valence-band top, the formation energy came out at 1.36 eV at a charge of +4, 1.04 eV at +3, 3.33 eV at +2 and 6.91 eV at 0. Counted from the valence-band top, the runs put the level (+3/+1) at 1.62 eV and the level (+1/−1) at 2.44 eV. In mid-gap the formation energy came out at 6.56 eV.", "The size correction reaches 4.3 eV, so the energy at a charge of −3 and −4 is less sure. By this method, the last electron at a charge of −4 is bound hardly more deeply, if at all, than one that traps itself in the perfect crystal, which gains 0.75 eV with its self-interaction avoided. So it may belong or pass to the host, and that charge may not be stable. Only the nearest neighbours are listed, so longer bonds may be left out. In such a compound of Ti, HSE06's gap may be too wide as well as too narrow, and the levels' depths err with it. The edges' error also passes into the formation energies of charged states, and of those with a shallow or localised carrier."], "on_the_method": {"known_error": "This sort of defect wasn't checked systematically, but donors' levels deeper than 0.1 eV were 0.4 eV from measured ones on average, and anion vacancies' 0.6 eV; formation energies were 0.5 eV off for Schottky and Frenkel pairs, nearly all in halides, and a like calculation of neutral oxygen vacancies was 0.8 eV off."}}, "run_times": {"this_property": ["Our DFT code, r²SCAN single point (18 atoms, 48 k-points): 3 s on 16 vCPUs (AMD EPYC).", "Our DFT code, HSE06 single point with band energies (18 atoms, 30 k-points, bands at 3 k-points): 72 s on 16 vCPUs (Intel Xeon).", "Our DFT code, r²SCAN single point with band energies (18 atoms, 96 k-points, bands at 4 k-points): 2 s on one H100 GPU.", "Our DFT code, r²SCAN DFPT Γ-point phonons, permittivity and Born charges with their ground state (18 atoms, 48 k-points, further k-points of its own for the field's response): 4 s on one H100 GPU.", "pydefect, finite-size charge corrections, 76 runs: 1 to 3 s each on 4 vCPUs, summing to 2.8 min.", "Its runs, timed or not, include those on the perfect crystal, and any on an element, but not those behind its hull of competing phases."]}}